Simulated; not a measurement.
{"formula": "SrYAgBr6", "space_group": "P-31c", "property": "Bader charges", "method": {"name": "r²SCAN+rVV10, with Bader's analysis of the density", "program": "our DFT code", "known_error": "In our tests on over 100 crystals, our DFT code's and VASP's mean charges of an element differed by 0.01 e in the median, and by about 0.3 e at most, in perchlorates, where our DFT code's match a calculation with all the electrons."}, "notes": ["A Bader charge is not an oxidation state: in a salt it's usually smaller, and in an alloy it also counts how the atoms share the space.", "Our own script averages the atoms' charges, and gives any maximum of the density on a bond between two like atoms of a non-metal or metalloid to those atoms.", "The remaining notes are on the crystal's structure and ground state.", "r²SCAN+rVV10 puts Cu's and Ag's filled d levels too high, so such a compound's gap is typically 1 to 2 eV too narrow, and can close."], "structure": {"cell": {"a": 7.145, "c": 13.263}, "sites": [["Ag", "2c", "1/3", "2/3", 0.25], ["Sr", "2b", 0, 0, 0], ["Y", "2d", "2/3", "1/3", 0.25], ["Br", "12i", 0.0067, 0.3562, 0.6279]], "relaxed_in": "r²SCAN+rVV10", "starting_structure": "a calculated one from the Alexandria database"}, "values": {"mean_charges_e": {"Ag": 0.54, "Sr": 1.61, "Y": 2.11, "Br": -0.71}, "mean_basin_volumes_Å3": {"Ag": 19.9, "Sr": 19.8, "Y": 14.7, "Br": 39.4}}, "ground_state": {"method": "r²SCAN+rVV10", "program": "our DFT code", "energy_above_hull_meV_per_atom": 32, "magnetic_order": "none"}, "run_times": {"this_property": ["Our DFT code, r²SCAN+rVV10 single point with Bader charges (18 atoms, 75 k-points): 19 s on 16 vCPUs (Intel Xeon)."]}}